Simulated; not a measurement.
{"film": "CuAl2", "face": "θ-CuAl₂(101)", "precursor": "Cu(P(CH3)3)(acac)", "co_reactants": ["Al(CH3)3", "H2"], "abbreviations": {"Hacac": "acetylacetone (enol), C5H8O2", "acac": "acetylacetonate, C5H7O2"}, "about": "A calculated cycle of thermal atomic layer deposition (ALD), in growth on one face of the film itself, so it says nothing of nucleation on another material. Its values are calculated, and use a measurement only where they say so. The precursor and the process may never have been tried, and volatility wasn't calculated. * marks an adsorbed species, (g) a gas and (s) a solid. Formulas show which atoms are joined, and no multiple bonds.", "caveat": "In rev-vdW-DF2's tests of this slab with Cl, CO and an adatom, a finer k-mesh than the energies' moved an energy of adsorption by up to 0.03 eV (2.5%), a wider cell (where the site was the same) by 0.01 eV (1.1%), and more held layers by 0.11 eV (10.4%), where the percentages are of those energies' mean size. By rev-vdW-DF2's static energies this ending would take up more Al even at the film's Al-poor limit, so a lone fragment here binds to a face that would probably be partly covered. The film is taken to be this form of the crystal, though it may grow in another, or be amorphous.", "series": ["Thermal ALD on θ-CuAl₂(101) with Al(CH3)3 and then H2, in which the metal's precursor changes", "Thermal ALD on θ-CuAl₂(101) from Cu(P(CH3)3)(acac), in which the co-reactant changes", "Thermal ALD from Cu(P(CH3)3)(acac) and Al(CH3)3 and then H2, in which the film or its face changes"], "conditions": "Cu(P(CH3)3)(acac) at 10 Pa for 2 s, then Al(CH3)3 at 100 Pa for 10 s, then H2 at 100 Pa for 10 s, each followed by 5 s in vacuum. Single Al(CH3)3 units are in equilibrium with larger molecules, which are taken to land as such units with no barrier.", "method": {"slab": "The slab was cut from the crystal at rev-vdW-DF2's lattice (a = 6.044, c = 4.870 Å), and is 6.3 Å thick, with its lowest 42% of atoms held and Al and Cu outermost. In rev-vdW-DF2 its surface energy is 20% above that of the lowest face that was tried, (001), at chemical potentials midway between those of the film's equilibria with its two neighbouring solids.", "dft": "Plane-wave PAW DFT in our DFT code. Each adsorbed fragment and each step was calculated alone on a slab about 11 to 14 Å wide. Learned potentials proposed poses and paths, and rev-vdW-DF2 gave the structures and the adsorbates' harmonic vibrations. r²SCAN+rVV10, optB88-vdW and RPBE are single points on those. optB88-vdW is close kin to rev-vdW-DF2, so their agreement shows little. RPBE has no dispersion, and can leave a molecule unbound on those structures, which acts as a false barrier to its landing, so its kinetics means little for bulky precursors.", "network": "The steps were listed by rule: the loss of each ligand, the scissions of small fragments, chosen transfers of H and of ligands, and the ways to volatile products. A step outside that list may be faster. A metal complex or silane that any of our cycles doses is taken only in the pose in which it lands, even where a step makes it on the face. Some have a form that is lower by 0.2 to about 2 eV, so such a step can be far too slow. A larger ligand breaks down only by the one or two routes that a rough search with the learned potential PET-MAD found easiest, and takes H in one order. That choice matters: for one Ru precursor, adding other cycles' carbon fragments cut the growth 7 to 600 times, and the precursor's own deposition thousands of times. The co-reactant by itself runs on all this cycle's steps, which depend on the precursor's ligands, so its own deposit, and whether growth counts as self-limited, can differ greatly between cycles on one face.", "rates": "Harmonic transition-state theory, on the adsorbates' own modes less a saddle's lowest, with those under 50 cm⁻¹ raised to that, and ideal gases with their full entropy. There's no tunnelling, and equivalent paths count once. Diffusion and a molecule's landing in its adsorbed state are assumed to have no barrier. An atom joins or leaves a solid, with no barrier, as a bare adatom. On a flat face a lone one usually lies well above the solid, so the last ligand may leave more easily at a real step or island. A metal atom can also do so with one of the face's O, as at a kink, and in a further run with one halogen. Either can give etching, which may or may not be real. Where DFT's layers of a compound film's own elements, or of Al or Zn, gather into islands, atoms also pass straight between those and the solids, which can speed etching as well as growth, though a step's values are a lone adatom's. Other atoms first have to leave theirs.", "simulation": "Our own mean-field rate equations, with 15 sites a nm² and nothing fitted to measurements, ran from the clean face for up to 100 cycles. Residues can go on building up for thousands, so even a growth that isn't marked as still changing may later fall, or stop. By-products never return, one with a metal, Si or B but no C or H leaves no faster than its vapour pressure in that functional allows (where it isn't also a reactant, and the calculated solids and 100 Pa of O2 can make it up; RPBE's is often many powers of ten above the others', and can give false etching), and the face keeps its structure. In a cycle, residues stay on top and block the face, and a solid that their chemical potentials favour is only noted. The precursor was also run by itself, on the steps that all its cycles on this face share, and once more with its metal's carbides, nitrides, oxides and phosphides free to grow and one atomic layer of the film within reach. Any carbon of its own can also become graphite, with no barrier, in a third such run, and in no other. In those three its own O, and its N except on a nitride, are crowded as its other fragments are. No other solid has a surface of its own, so the model can miss the growth of an oxide that ends a real window. The cycles ended sooner only where they repeated exactly, or were very slow to integrate. Any others are marked as still changing if their deposit varied by over 5% plus 0.005 atoms a nm² in the last 30, unless they swing. A swing's mean can depend on the time steps. The metal and each calculated compound of the film's two elements can grow, with no barrier to nucleation or to mixing, though a bare metal atom reaches a compound only through its pure solid, and one atomic layer of the earlier film can react in each cycle, or in the whole of a reactant's run by itself. Many windows rest on that depth. Bare foreign adatoms that are under 1e-20 a site name no solid, unless the face also holds islands of them, or bare carbon chains.", "crowding": "A fragment's binding weakens as in DFT's layers of it, or of one with the same two or more atoms other than H, and steeply beyond the densest, which a small cell can make too sharp for a large ligand. Any other, and NH3, is raised by the layer's spreading pressure times its van der Waals footprint, and if it's volatile by at most its binding. Any attraction in DFT's layers is left out, unless single atoms gather into islands. A gas with a calculated vapour pressure counts as volatile above 1e-4 Pa, a sharp switch that can itself start or stop the growth. Only this cycle's own layers lend their curves, so another cycle on this face may crowd the same fragment differently. A molecule that may lie on top of the layer takes almost no room, so one that evaporates slowly can pile up past a layer. A metal complex's saddle is raised as its reactants are, and any other by the mean of its two sides. There are no hydrogen bonds between unlike species, so NH3 and H2O are hindered too much. In 5678 of our rev-vdW-DF2 calculations of a fragment or a saddle in a layer of another, made after this rule was chosen, the mean rise was 0.52 eV, and 0.80 eV by this rule, whose mean error was 0.50 eV (77% of the rises' mean size). 40% of those layers were of O, CO, Cl or F, and 75% on pure metals. A full layer can jam, since a step's products need their whole size in it, which can give a false lack of growth. Growth can be very sensitive to those sizes: making one residue 7% smaller cut one cycle's a hundredfold, and giving fragments that differ only in H their own sizes, in place of one, moved some onsets by over 200 K, in several functionals alike. The model also assumes that H crowds only H, that bare metal atoms crowd only each other, that a co-reactant's own O, N, halogen, Si, B, Al or Zn species crowd only each other (but for O beside a halide or oxide precursor), and that all the rest crowd each other. In DFT's layers those groups do crowd each other. The assumption stands in for a real layer's defects and for reactions on top of it, so the groups' amounts can add up to more than a real face holds. One further run has a single group. Where a layer was calculated in two cells, and its lone fragment binds more strongly in the wider one than in the narrower, that gain is left out, as is any smaller repulsion."}, "checks_against_measurements": ["This model missed our pass mark against published processes (70% of each outcome right, and temperatures within 50 K, better than guessing their median and 75% in order). So did an earlier version, whose cases guided its changes. It ran at its own doses, on flat faces, and is fitted to no case, but wasn't built blind to any. Growth counted, self-limited or not, at any temperature that the paper tried, unless one foreign solid stayed favoured. The figures are rev-vdW-DF2's. Its new cases are too few for a pass. Of 6 processes that grew the metal, it grew it in 3, but all of those are just old cases with one more dose. In 6 that grew an oxide or a nitride, it grew no metal, but nothing else either. For 7 precursors, its temperatures of decomposition were a mean 219 K from the published ones (42% of the absolute temperature; +162 K with its sign), or 120 K (23%; +40 K) if their carbon can become graphite, against 85 K for guessing their median. Many of the published ones are only upper bounds, and one is disputed. On the old cases, which are no test of the changes, it grew the metal in 19 of the 24 that did (RPBE in 4, and rev-vdW-DF2 in 2 if every adsorbate crowds every other), and wrongly in 3 of the 11 that didn't. It was off by 78 K (16%; +58 K) in 18 lowest reported temperatures of growth, against 47 K for guessing, and by 267 K (50%; +255 K) in 8 of decomposition, or 126 K (24%; +37 K) with graphite, against 86 K. Temperatures outside 50 to 650 °C count as those ends, and without graphite 9 of the 15 precursors didn't decompose below 650 °C. Most of the processes that grew the metal burn the ligands of Ru, Rh or Ir, and none confirms the model's growth from a chloride, or of a silicide or an aluminide.", "The model also missed our pass mark on published processes for Co, Cu, Ni, Pt, W and four nitrides, with no silicide or aluminide among them. They were listed beforehand, but the model was then changed after runs on closely related cycles, and a few weren't calculated. In rev-vdW-DF2 it grew the metal in 13 of 15 that did (7 if every adsorbate crowds every other, and 4 in RPBE), though two of those were only a Cu precursor's own decomposition. The count stayed at 13 until more of nitrogen's steps were added, which made it 14, but that came after these results had been seen, so the gain is no test. It grew the metal in just 2 of 12 more that had been set aside as poorer tests. It grew a conducting nitride in 2 of 10 that did, and only from 450 °C. Of 28 that gave an oxide, another nitride or nothing, it wrongly grew the conductor in 11 (4 with that crowding), and nothing in 14. With O₂ or O₃ as the only co-reactant, all 12 processes of Co, Cu, Ni and W really gave oxides, but it gave the metal in 7. It was off by a mean 122 K (23% of the absolute temperature; +89 K with its sign) in 11 lowest reported temperatures of growth, most of all on the nitrides, against 79 K for guessing their median. In 11 temperatures of decomposition, many only bounds and none on Cu or Ni, it was off by 264 K (51%; +264 K), or 135 K (26%; +84 K) with graphite, against 66 K. Those figures count as 650 °C the 2 that didn't grow below that, and the 7 that didn't decompose (1 with graphite).", "Against the tabulated enthalpies of 26 whole reactions of 12 precursors (halides, carbonyls and RuO₄), for each molecule of precursor, the mean absolute error was 1.57 eV (47% of the mean size) in rev-vdW-DF2, 1.59 (47%) in r²SCAN+rVV10, 1.94 (57%) in optB88-vdW and 1.76 (52%) in RPBE. Every one was too far uphill in every method, so the methods' spread doesn't show this error. VASP repeated three of them in all but RPBE, and was a further 0.05 to 0.36 eV uphill (2% to 13% of the error). In rev-vdW-DF2, 93 differences between them of over 0.3 eV (5.1 on average) were 15% off, and 95% had the right sign. So rev-vdW-DF2 missed our pass mark (0.5 eV and 15%). For 3 that burn two precursors' ligands, the mean absolute error was 5.53 eV (8.9% of the mean size) in rev-vdW-DF2, 4.46 (7.1%) in r²SCAN+rVV10, 5.67 (9.1%) in optB88-vdW and 4.88 (7.8%) in RPBE. So rev-vdW-DF2 missed our pass mark (the same).", "Against 15 barriers of small molecules on Ru, Rh, Ir and NiAl, derived from measurements (three are those of functionals that match molecular beams, one of them RPBE), the mean absolute error was 0.41 eV (46% of the mean size) in rev-vdW-DF2, 0.50 (55%) in r²SCAN+rVV10, 0.35 (39%) in optB88-vdW and 0.16 (18%) in RPBE. On average rev-vdW-DF2 put the 7 from the gas 0.56 eV (77%) too low, the 5 splittings on the surface 0.29 eV (31%) too low and the 3 recombinations 0.28 eV (22%) too high. In rev-vdW-DF2, 29 differences between them of over 0.2 eV (0.87 on average) were 58% off, and 86% had the right sign. So rev-vdW-DF2 missed our pass mark (0.2 eV and 25%, with differences under 50% off and 85% right in sign). RPBE met it. Trends between faces are barely tested. No measured case had a halogen, a precursor or a large ligand, or was on Mo or a silicide.", "Against 9 binding energies of H, O and small molecules on Ru, Rh and Ir, derived from measurements, the mean absolute error was 0.33 eV (29% of the mean size) in rev-vdW-DF2, 0.49 (43%) in r²SCAN+rVV10, 0.33 (29%) in optB88-vdW and 0.29 (25%) in RPBE. In rev-vdW-DF2, all of them were too strong. RPBE's error is mostly that of NH₃ and two alkanes, which it binds too weakly or not at all. In rev-vdW-DF2, 7 differences between them of over 0.2 eV (0.61 on average) were 25% off, and 100% had the right sign. So rev-vdW-DF2 missed our pass mark (0.2 eV and 25%, with differences under 50% off and 85% right in sign). Trends between faces are barely tested. No measured case had a halogen, a precursor or a large ligand, or was on Mo or a compound."], "this_network": {"fragments": 75, "steps": {"with a saddle": 102, "with no saddle on their lowest proposed path": 3, "with an estimated top": 2}, "layers": 16}, "how_steps_are_given": "Each functional's list is the reaction energy and the barrier (electronic, in eV), and log10 of the rate constant per second at 200, 300 and 400 °C. All are for the bare face, and count from reactants that lie apart, so crowding changes them. A rate is the constant times each reactant's coverage, and a landing's is for one site at its dose's pressure. The bonds and the prefactor are rev-vdW-DF2's, and the prefactor goes with the electronic barrier at 300 °C. The lists of fastest steps rank only scissions, chosen transfers and desorption, and not additions or most other reverse steps, which may be faster.", "cycle": {"simulation": "rev-vdW-DF2's at 350 °C", "outcome": "growth, off the film's composition, with solid Al2O3 favoured; the deposit rises steeply with a longer dose of Al(CH3)3, to several layers", "its last cycle's balance for each Cu atom, to two figures, without traces but with side reactions, which an endless supply of gas can make huge": "0.99 Cu(P(CH3)3)(acac)(g) + 2.1 Al(CH3)3(g) → 0.011 Cu2Al3(s) + 0.026 CuAl2(s) + 0.93 CuAl(s) + 0.99 Al(acac)(CH3)2(g) + 0.068 AlH(CH3)2(g) + 0.99 P(CH3)3(g) + 4.2 CH3(g)", "route": "One closed route along that cycle's net flows, for one unit of CuAl. Others run beside it, so its net reaction needn't be the balance. On balance this route takes up no H2.", "net": {"reaction": "Cu(P(CH3)3)(acac)(g) + 2 Al(CH3)3(g) → CuAl(s) + Al(acac)(CH3)2(g) + P(CH3)3(g) + 4 CH3(g)", "electronic energy, and free energy at 200, 300 and 400 °C with each gas at 1 bar, in eV": {"rev-vdW-DF2": [4.39, 2.31, 1.95, 1.6], "r²SCAN+rVV10": [3.52, 1.44, 1.09, 0.73], "optB88-vdW": [4.37, 2.3, 1.94, 1.58], "RPBE": [4.26, 2.18, 1.82, 1.47]}, "agreement": "The functionals agree on the sign at 300 °C, where they differ by up to 0.86 eV, or 51% of its mean size.", "by_other_methods": {"about": "Enthalpy at 298 K, partly from measurement. The gases and the solid's free atoms are in each method, in Gaussians, with rev-vdW-DF2's vibrations. The atoms condense by their elements' measured enthalpies of sublimation (CRC Handbook, 2000), and a compound forms from its elements in rev-vdW-DF2. It has no spin–orbit coupling, whose lowering of a heavy atom would put deposition further downhill. No rate or simulation uses it. Against the tabulated enthalpies of 12 reductions of gaseous halides and oxides by H₂, the mean absolute error was 0.46 eV (20% of the mean size) in ωB97M-V, 0.55 (23%) in ωB97M(2) and 0.35 (15%) in CCSD(T). So ωB97M-V missed our pass mark (0.5 eV and 15%). On the 26 reactions by which the slabs' methods were checked, the mean absolute error was 0.72 eV (21% of the mean size) in ωB97M-V, 0.85 (25%) in ωB97M(2) and 0.32 (9.4%) in CCSD(T). On the 3 that burn ligands, the mean absolute error was 1.68 eV (2.7% of the mean size) in ωB97M-V, 1.68 (2.7%) in ωB97M(2) and 0.32 (2.1%) in CCSD(T) (on the 1 that gave a value). No scored case had Rh or Ir.", "enthalpy_at_25_°C_eV": {"CCSD(T)": 4.22, "ωB97M-V": 4.22, "ωB97M(2)": 4.59}}}, "doses": [{"dose": "Cu(P(CH3)3)(acac)", "sum": "Cu(P(CH3)3)(acac)(g) + Al* → Al(acac)* + Cu* + P(CH3)3(g)", "steps": [{"step": "Cu(P(CH3)3)(acac)(g) → Cu(P(CH3)3)(acac)*", "rev-vdW-DF2": [-2.69, 0.0, 3.7, 3.7, 3.6], "r²SCAN+rVV10": [-3.04, 0.0, 3.7, 3.7, 3.6], "optB88-vdW": [-2.86, 0.0, 3.7, 3.7, 3.6], "RPBE": [-0.89, 0.0, 3.7, 3.7, 3.6]}, {"step": "Cu(P(CH3)3)(acac)* → Cu(P(CH3)3)* + acac*", "note": "Its lowest proposed path had no saddle. Any further barrier is the height of a pose on that path over the lowest one.", "rev-vdW-DF2": [-1.12, 0.02, 11.8, 11.8, 11.8], "r²SCAN+rVV10": [-1.24, 0.0, 12.6, 12.5, 12.4], "optB88-vdW": [-1.04, 0.07, 11.3, 11.4, 11.5], "RPBE": [-1.22, 0.19, 10.0, 10.4, 10.6], "log10_prefactor": 12.0}, {"step": "Al* + acac* → Al(acac)*", "note": "Its top is the highest of several saddles.", "rev-vdW-DF2": [-0.12, 0.63, 6.3, 7.5, 8.3], "r²SCAN+rVV10": [-0.12, 0.85, 3.9, 5.5, 6.6], "optB88-vdW": [-0.15, 0.57, 7.0, 8.0, 8.7], "RPBE": [0.15, 0.74, 5.2, 6.5, 7.5], "bonds_at_the_saddle": "Al–O 2.24 Å", "log10_prefactor": 13.0}, {"step": "Cu(P(CH3)3)* → Cu* + P(CH3)3*", "rev-vdW-DF2": [0.28, 0.69, 5.2, 6.5, 7.3], "r²SCAN+rVV10": [0.28, 0.74, 4.6, 6.0, 7.0], "optB88-vdW": [0.3, 0.7, 5.1, 6.4, 7.3], "RPBE": [0.29, 0.77, 4.3, 5.7, 6.7], "bonds_at_the_saddle": "Cu–P 2.63 Å", "log10_prefactor": 12.5}, {"step": "P(CH3)3* → P(CH3)3(g)", "rev-vdW-DF2": [1.22, 1.22, 4.3, 6.4, 7.8], "r²SCAN+rVV10": [1.46, 1.46, 1.7, 4.3, 6.0], "optB88-vdW": [1.22, 1.22, 4.4, 6.4, 7.8], "RPBE": [0.47, 0.47, 12.4, 13.0, 13.1], "log10_prefactor": 17.1}]}, {"dose": "Al(CH3)3", "sum": "Al(acac)* + 2 Al(CH3)3(g) + Cu* → CuAl(s) + Al(acac)(CH3)2(g) + Al* + 4 CH3(g)", "steps": [{"step": "Al(CH3)3(g) → Al(CH3)3*", "times": "2", "rev-vdW-DF2": [-0.87, 0.0, 5.0, 4.9, 4.9], "r²SCAN+rVV10": [-1.08, 0.0, 5.0, 4.9, 4.9], "optB88-vdW": [-0.9, 0.0, 5.0, 4.9, 4.9], "RPBE": [-0.03, 0.0, 0.4, 0.5, 0.7]}, {"step": "Al(CH3)3* → Al(CH3)2* + CH3*, with no saddle by assumption", "times": "2", "note": "Many starts of Al(CH3)3* fell apart as they relaxed on the learned potential PET-MAD, so the simulation lets it split and rejoin with no saddle, beside any path that has one. DFT didn't test that.", "reaction_energy_eV": {"rev-vdW-DF2": -0.31, "r²SCAN+rVV10": -0.38, "optB88-vdW": -0.32, "RPBE": -0.43}}, {"step": "Al(CH3)2* → Al(CH3)* + CH3*", "times": "2", "rev-vdW-DF2": [-0.08, 0.5, 6.3, 7.2, 7.9], "r²SCAN+rVV10": [-0.24, 0.32, 8.2, 8.8, 9.2], "optB88-vdW": [0.03, 0.57, 5.5, 6.6, 7.3], "RPBE": [-0.09, 0.63, 5.0, 6.1, 6.9], "bonds_at_the_saddle": "Al–C 2.56 Å", "log10_prefactor": 11.6}, {"step": "Al(CH3)* → Al* + CH3*", "times": "2", "rev-vdW-DF2": [0.08, 0.76, 3.6, 5.0, 6.0], "r²SCAN+rVV10": [-0.01, 0.9, 2.2, 3.8, 5.0], "optB88-vdW": [0.08, 0.76, 3.7, 5.0, 6.0], "RPBE": [0.22, 0.94, 1.7, 3.4, 4.6], "bonds_at_the_saddle": "Al–C 2.40 Å", "log10_prefactor": 11.7}, {"step": "Al(acac)* + CH3* → Al(acac)(CH3)*", "rev-vdW-DF2": [-0.75, 0.21, 9.8, 10.2, 10.5], "r²SCAN+rVV10": [-0.62, 0.24, 9.4, 9.9, 10.2], "optB88-vdW": [-0.87, 0.14, 10.5, 10.8, 11.0], "RPBE": [-0.57, 0.3, 8.9, 9.4, 9.8], "bonds_at_the_saddle": "Al–C 2.61 Å", "log10_prefactor": 12.0}, {"step": "Al(acac)(CH3)* + CH3* → Al(acac)(CH3)2*", "rev-vdW-DF2": [0.46, 1.16, -0.3, 1.9, 3.4], "r²SCAN+rVV10": [0.62, 1.21, -0.8, 1.4, 3.0], "optB88-vdW": [0.45, 1.18, -0.6, 1.6, 3.2], "RPBE": [0.5, 1.19, -0.6, 1.6, 3.1], "bonds_at_the_saddle": "Al–C 2.31 Å", "log10_prefactor": 12.0}, {"step": "Al(acac)(CH3)2* → Al(acac)(CH3)2(g)", "rev-vdW-DF2": [1.16, 1.16, 8.0, 10.1, 11.6], "r²SCAN+rVV10": [1.32, 1.32, 6.3, 8.7, 10.4], "optB88-vdW": [1.31, 1.31, 6.5, 8.8, 10.5], "RPBE": [-0.66, 0.0, 13.0, 13.1, 13.1], "log10_prefactor": 20.3}, {"step": "CH3* → CH3(g)", "times": "4", "rev-vdW-DF2": [2.19, 2.19, -6.5, -2.7, 0.0], "r²SCAN+rVV10": [2.18, 2.18, -6.4, -2.6, 0.1], "optB88-vdW": [2.18, 2.18, -6.4, -2.6, 0.0], "RPBE": [1.79, 1.79, -2.3, 0.8, 2.9], "log10_prefactor": 16.6}, {"step": "Cu* → Cu(s)", "reaction_energy_eV": {"rev-vdW-DF2": 0.0, "r²SCAN+rVV10": 0.02, "optB88-vdW": -0.02, "RPBE": 0.13}}, {"step": "Cu(s) + Al* → CuAl(s)", "reaction_energy_eV": {"rev-vdW-DF2": -0.46, "r²SCAN+rVV10": -0.43, "optB88-vdW": -0.48, "RPBE": -0.46}}]}]}, "competing_reactions": {"fastest_steps_of_each_reactant_and_ligand": {"Cu(P(CH3)3)(acac)*": [{"step": "Cu(P(CH3)3)(acac)* → Cu(P(CH3)3)* + acac*", "values": "as above"}, {"step": "Cu(P(CH3)3)(acac)* → Cu(acac)* + P(CH3)3*", "rev-vdW-DF2": [-0.62, 0.26, 10.1, 10.5, 10.9], "r²SCAN+rVV10": [-0.76, 0.35, 9.1, 9.8, 10.2], "optB88-vdW": [-0.53, 0.26, 10.1, 10.5, 10.9], "RPBE": [-0.69, 0.34, 9.2, 9.8, 10.3], "bonds_at_the_saddle": "Cu–P 2.89 Å", "log10_prefactor": 12.8}, {"step": "Cu(P(CH3)3)(acac)* → Cu(CH3C(O)CHC(CH2)O)(P(CH3)3)* + H*", "note": "Its top isn't a converged saddle, but is held where a learned potential's was.", "rev-vdW-DF2": [-0.18, 0.81, 5.4, 6.6, 7.5], "r²SCAN+rVV10": [-0.25, 0.72, 6.4, 7.4, 8.2], "optB88-vdW": [-0.14, 0.86, 4.9, 6.2, 7.1], "RPBE": [0.21, 1.07, 2.6, 4.3, 5.5], "log10_prefactor": 13.7}, {"step": "Cu(P(CH3)3)(acac)* → Cu(P(CH3)3)(acac)(g)", "rev-vdW-DF2": [2.69, 2.69, -9.1, -4.3, -0.9], "r²SCAN+rVV10": [3.04, 3.04, -12.9, -7.4, -3.6], "optB88-vdW": [2.86, 2.86, -10.9, -5.8, -2.2], "RPBE": [0.89, 0.89, 10.0, 11.5, 12.5], "log10_prefactor": 19.3}], "Al(CH3)3*": [{"step": "Al(CH3)3* → Al(CH3)2* + CH3*", "rev-vdW-DF2": [-0.31, 0.02, 12.6, 12.6, 12.7], "r²SCAN+rVV10": [-0.38, 0.01, 12.7, 12.7, 12.7], "optB88-vdW": [-0.32, 0.01, 12.7, 12.7, 12.7], "RPBE": [-0.43, 0.01, 12.7, 12.7, 12.7], "bonds_at_the_saddle": "Al–C 2.79 Å", "log10_prefactor": 12.8}, {"step": "Al(CH3)3* → Al(CH3)3(g)", "rev-vdW-DF2": [0.87, 0.87, 8.7, 10.1, 11.1], "r²SCAN+rVV10": [1.08, 1.08, 6.4, 8.3, 9.5], "optB88-vdW": [0.9, 0.9, 8.4, 9.9, 10.9], "RPBE": [0.03, 0.03, 13.0, 13.1, 13.1], "log10_prefactor": 17.8}], "H2*": [{"step": "H2* → H2(g)", "rev-vdW-DF2": [0.04, 0.04, 11.5, 11.4, 11.4], "r²SCAN+rVV10": [0.04, 0.04, 11.6, 11.5, 11.4], "optB88-vdW": [0.06, 0.06, 11.4, 11.3, 11.3], "RPBE": [-0.01, 0.0, 12.1, 11.9, 11.7], "log10_prefactor": 11.8}, {"step": "H2* → 2 H*", "rev-vdW-DF2": [-0.45, 0.68, 3.5, 4.6, 5.3], "r²SCAN+rVV10": [-0.78, 0.42, 6.2, 6.8, 7.3], "optB88-vdW": [-0.41, 0.79, 2.3, 3.6, 4.5], "RPBE": [-0.34, 0.83, 2.0, 3.3, 4.3], "bonds_at_the_saddle": "H–H 1.23 Å", "log10_prefactor": 10.6}], "acac*": [{"step": "acac* → CH3CCHC(CH3)O* + O*", "rev-vdW-DF2": [-0.79, 0.41, 7.7, 8.3, 8.8], "r²SCAN+rVV10": [-0.97, 0.46, 7.2, 7.9, 8.4], "optB88-vdW": [-0.95, 0.36, 8.2, 8.8, 9.1], "RPBE": [0.22, 1.1, 0.3, 2.3, 3.6], "bonds_at_the_saddle": "C–O 1.94 Å", "log10_prefactor": 12.0}, {"step": "acac* → CH3C(O)CHC(CH2)O* + H*", "rev-vdW-DF2": [0.11, 1.04, 2.7, 4.3, 5.5], "r²SCAN+rVV10": [0.02, 1.05, 2.6, 4.2, 5.4], "optB88-vdW": [0.16, 1.06, 2.5, 4.1, 5.3], "RPBE": [0.54, 1.29, 0.1, 2.1, 3.6], "bonds_at_the_saddle": "C–H 1.70 Å", "log10_prefactor": 13.5}], "P(CH3)3*": [{"step": "P(CH3)3* → P(CH3)3(g)", "values": "as above"}, {"step": "P(CH3)3* → P(CH3)2* + CH3*", "rev-vdW-DF2": [-0.06, -6.0, -2.7, -0.4], "r²SCAN+rVV10": [-0.16, 1.9, -7.0, -3.6, -1.1], "optB88-vdW": [-0.1, 1.81, -6.0, -2.7, -0.4], "RPBE": [-0.01, 2.01, -8.1, -4.5, -1.9], "bonds_at_the_saddle": "P–C 2.46 Å", "log10_prefactor": 13.2}], "CH3*": [{"step": "CH3* → CH2* + H*", "rev-vdW-DF2": [0.57, 1.35, -0.9, 1.4, 3.0], "r²SCAN+rVV10": [0.5, 1.33, -0.6, 1.6, 3.2], "optB88-vdW": [0.6, 1.42, -1.6, 0.8, 2.5], "RPBE": [0.72, 1.47, -2.1, 0.4, 2.2], "bonds_at_the_saddle": "C–H 1.92 Å", "log10_prefactor": 13.3}, {"step": "CH3* → CH3(g)", "values": "as above"}]}, "the_precursor_alone": {"about": "One dose and purge of the precursor on the clean face at 400 °C, in rev-vdW-DF2's simulation.", "gases_given_off_less_taken_up_per_nm2": {"H2(g)": 5.2, "Cu(P(CH3)3)(acac)(g)": -4.3, "P(CH3)3(g)": 4.3, "CH3CCH(g)": 0.44, "C2H2(g)": 0.21, "CH3CHCHC(CH3)O(g)": 0.046, "C2H4(g)": 0.0058}, "left_on_each_nm2": {"O*": 5.0, "CHCC*": 3.0, "Al*": 2.7, "Cu*": 2.4, "CH3CCHCCH2*": 0.3}, "one_of_its_routes": "1/2 CuAl2(s) + Cu(P(CH3)3)(acac)(g) → Al(acac)* + 3/2 Cu* + P(CH3)3(g)", "steps": [{"step": "Cu(P(CH3)3)(acac)(g) → Cu(P(CH3)3)(acac)*", "values": "as above"}, {"step": "Cu(P(CH3)3)(acac)* → Cu(P(CH3)3)* + acac*", "values": "as above"}, {"step": "Cu(P(CH3)3)* → Cu* + P(CH3)3*", "values": "as above"}, {"step": "P(CH3)3* → P(CH3)3(g)", "values": "as above"}, {"step": "1/2 CuAl2(s) → 1/2 Cu(s) + Al*", "reaction_energy_eV": {"rev-vdW-DF2": 0.27, "r²SCAN+rVV10": 0.19, "optB88-vdW": 0.28, "RPBE": 0.27}}, {"step": "Al* + acac* → Al(acac)*", "values": "as above"}, {"step": "Cu(s) → Cu*", "times": "1/2", "reaction_energy_eV": {"rev-vdW-DF2": 0.0, "r²SCAN+rVV10": -0.02, "optB88-vdW": 0.02, "RPBE": -0.13}}]}, "by_thermodynamics": {"about": "Each reactant's most favourable overall reaction by itself or with the film, whatever its rate, among the calculated solids and this network's gases, by rev-vdW-DF2's free energy at 300 °C.", "Cu(P(CH3)3)(acac)": {"reaction": "14 CuAl2(s) + Cu(P(CH3)3)(acac)(g) → 2/3 Al2O3(s) + 8/3 Al4C3(s) + 15 CuAl(s) + AlP(s) + 8 H2(g)", "electronic energy, and free energy at 200, 300 and 400 °C with each gas at 1 bar, in eV": {"rev-vdW-DF2": [-9.52, -13.74, -14.25, -14.76], "r²SCAN+rVV10": [-11.2, -15.43, -15.93, -16.45], "optB88-vdW": [-11.58, -15.81, -16.31, -16.83], "RPBE": [-4.78, -9.0, -9.51, -10.02]}, "agreement": "The functionals agree on the sign at 300 °C, where they differ by up to 6.80 eV, or 49% of its mean size."}, "Al(CH3)3": {"reaction": "3 CuAl2(s) + Al(CH3)3(g) → Al4C3(s) + 3 CuAl(s) + 9/2 H2(g)", "electronic energy, and free energy at 200, 300 and 400 °C with each gas at 1 bar, in eV": {"rev-vdW-DF2": [-0.13, -2.18, -2.44, -2.7], "r²SCAN+rVV10": [-0.29, -2.34, -2.6, -2.87], "optB88-vdW": [-0.52, -2.57, -2.83, -3.1], "RPBE": [1.31, -0.74, -1.0, -1.27]}, "agreement": "The functionals agree on the sign at 300 °C, where they differ by up to 1.83 eV, or 83% of its mean size."}, "H2": "none"}, "decomposition_in_the_gas": {"method": "Single points in Gaussian bases in our DFT code, on PBE0-D3(BJ) structures, for the single steps that a search with the learned potential OrbMol-v2 found likeliest. Saddles have transition-state theory's rates, and bonds that break without one a ceiling, from rejoining at every collision. The rates are for 10 Pa of the vapour in 100 Pa of N2, and are forward ones alone, so less is lost where the products rejoin. Surfaces, chains and routes of several steps aren't counted, and can be far faster. Against 5 measured rates of silanes' and aluminium alkyls' eliminations at high pressure, the rates were off by a mean factor of 18.1 in ωB97M-V, 19.8 in PBE0-D3(BJ) and 86.0 in r²SCAN-D4. As free-energy barriers, in ωB97M-V, 8 differences between them of over 0.2 eV (0.68 on average) were 29% off, and 100% had the right sign. So ωB97M-V missed our pass mark (tenfold, with differences under 50% off and 85% right in sign). No transition metal's rate was checked, nor the slowing at low pressure. These rates aren't in the simulation.", "Cu(P(CH3)3)(acac)": {"fastest_at_400_°C": "Cu(P(CH3)3)(acac) → Cu(acac) + P(CH3)3", "log10 of a ceiling on the calculated channels' forward rate per second at 200, 300 and 400 °C": {"ωB97M-V": [-0.7, 2.6, 4.8], "PBE0-D3(BJ)": [-2.0, 1.4, 3.9], "r²SCAN-D4": [-4.5, -0.6, 2.1], "ωB97M(2)": [-3.0, 0.6, 3.1], "CCSD(T)": [-1.6, 4.1]}}, "Al(CH3)3": {"fastest_at_400_°C": "Al(CH3)3 → Al(CH3)2 + CH3", "log10 of a ceiling on the calculated channels' forward rate per second at 200, 300 and 400 °C": {"ωB97M-V": [-21.6, -14.8, -9.9], "PBE0-D3(BJ)": [-18.9, -12.6, -8.1], "r²SCAN-D4": [-17.6, -11.4, -7.1], "ωB97M(2)": [-21.1, -14.3, -9.6], "CCSD(T)": [-20.3, -13.7, -9.0]}}, "H2": {"fastest_at_400_°C": "H2 → 2 H", "log10 of a ceiling on the calculated channels' forward rate per second at 200, 300 and 400 °C": {"ωB97M-V": [-39.8, -31.6, -25.8], "PBE0-D3(BJ)": [-38.0, -30.1, -24.5], "r²SCAN-D4": [-39.4, -31.3, -25.6], "ωB97M(2)": [-39.8, -31.6, -25.8], "CCSD(T)": [-40.2, -31.9, -26.1]}}}}, "simulated_growth": {"about": "Simulated every 25 °C. Growth is the metal's atoms a nm² in the last cycle, and counts from 0.15. It's unlimited, as in chemical vapour deposition, if it's over 30 or if a dose of the precursor by itself still deposits over a quarter as much after 200 to 1,900 s of it, on the shared steps, which lack any traps or routes that this cycle's add. That deposit may then still be changing, by tenfold or more. What one reactant deposits otherwise is named at about that share, and etching is a net loss of the metal. Such rates assume an endless supply of gas. Self-limited growth needn't be saturated, since the cycle may clear the residues that stop a reactant by itself. A window is where growth is self-limited, the metal's share of the deposit is within 9 at.% of the film's, the precursor doesn't go on depositing with its residues, and no foreign solid is named. One is named only if it's favoured at the end of every dose (in unlimited growth, of the precursor's), among the elements and the incomplete set of compounds, nearly all binary, that were calculated. The face also has to hold over one atom a nm² of each of its foreign elements, even if only in whole ligands, so a solid may be favoured within a window too. Of several, the one that gains most for each of its atoms is named, though another may be more stable. Where the cycles swing, and no solid passes that test in all of them, one that passes it in over half of them is named. Wherever growth passed those tests as self-limited, up to five cycles were also run with the precursor's dose 100 times as long, and likewise with that of any co-reactant with Al or Zn. The precursor's part of a deposit is its metal, and that co-reactant's is all the rest. Unless that part was then under 4.5 atoms a nm², or under 7.5 times the usual growth, whole runs followed with the dose 10 and 100 times as long, and one that swings gives its mean. A rise from one length to the next is steep if each usual dose's length adds over 0.15 atoms a nm², and over a quarter of the usual growth. Growth doesn't count as self-limited where that part passes 45 atoms a nm² (80 for the precursor on a metal, with a co-reactant of Si or B, or with one of Al or Zn where the precursor alone deposits under 0.15) with or after a steep rise, even if it then levels off. Where the hundredfold dose gave under 45, but over 13.5 and over 22.5 times the usual growth, a dose 1,000 times as long was run too, which counts only if its own rise is steep. All those runs start from the clean face, which a longer dose can poison sooner, so a rise can be missed. The amounts are given up to 400 °C, and not for the further runs. All four functionals put every checked deposition from a halide, a carbonyl or RuO4 too far uphill, by about half of its enthalpy's mean size, so a lack of growth, or etching, may be false even where they agree.", "doubt": "Any metal from the precursor by itself grows at this compound face's rates, though it would soon cover the face, so such growth may be false. As the precursor lands, a ligand already lets go of much of its hold on the metal, so its binding includes that, and its first barriers aren't those of the whole molecule. Whether a search finds such a form is partly chance, and can make similar precursors' binding differ by over 2 eV. The precursor's carbon has no sink in the model's main runs, so any that stays shuts the face, and limits the growth by assumption. A lack of deposition by the precursor alone, or a window's upper end, is therefore no sign that it's stable. In the other limit, if its carbon can also become graphite with no barrier, which may be too easy, the precursor alone still stops up to 650 °C in rev-vdW-DF2. Other residues, or fragments that don't reach bare C, can still shut the face, so that is no sign of stability either. At 200 °C in r²SCAN+rVV10, where no growth is given, Cu starts to deposit within 200 more cycles, though perhaps not as the pure film. A functional was run so long at one temperature at most, so growth may start late at others too. At 225 to 250 °C in r²SCAN+rVV10 the cycles don't settle, but swing, and their mean is given. Such swings need the model's uniform layer, and may not be real. In rev-vdW-DF2 at 175 °C a dose converts or removes nearly all of the main solid in the one layer within reach, so with a deeper reach it might go on. Near or below the simulated amounts of Cu* and O*, DFT's layers rebuild the face or react, so their saturation is unsure, and a real face may go on reacting.", "rev-vdW-DF2": {"outcomes": {"50 to 75 °C": "no growth of CuAl2, with solid Al2O3 favoured", "100 to 150 °C": "no growth of CuAl2, with solid C favoured", "175 °C": "no growth of CuAl2, with solid C favoured; a dose converts or removes nearly all of the main solid within reach, so the amounts may depend on that assumed depth", "200 to 250 °C": "no growth of CuAl2, with solid C favoured", "275 to 300 °C": "self-limited growth, off the film's composition, with solid C favoured", "325 °C": "self-limited growth, off the film's composition, with solid Al2O3 favoured", "350 °C": "growth, off the film's composition, with solid Al2O3 favoured; the deposit rises steeply with a longer dose of Al(CH3)3, to several layers", "375 °C": "growth, with solid Al2O3 favoured; the deposit rises steeply with a longer dose of Al(CH3)3, to several layers", "400 to 450 °C": "growth, off the film's composition, with solid Al2O3 favoured; the deposit rises steeply with a longer dose of Al(CH3)3, to several layers", "475 to 525 °C": "the cycles deposit an excess of the co-reactant's metal, off the film's composition, with solid Al2O3 favoured", "550 to 575 °C": "the cycles deposit an excess of the co-reactant's metal, off the film's composition, with solid Al2O3 favoured; the co-reactant by itself, from the clean face, goes on depositing its own metal", "600 °C": "the cycles deposit an excess of the co-reactant's metal, off the film's composition, with solid Al2O3 favoured; a dose converts or removes nearly all of the main solid within reach, so the amounts may depend on that assumed depth; the co-reactant by itself, from the clean face, goes on depositing its own metal", "625 °C": "the cycles deposit an excess of the co-reactant's metal, off the film's composition; a dose converts or removes nearly all of the main solid within reach, so the amounts may depend on that assumed depth; the co-reactant by itself, from the clean face, goes on depositing its own metal", "650 °C": "unlimited growth, off the film's composition, with solid C favoured; a dose converts or removes nearly all of the main solid within reach, so the amounts may depend on that assumed depth; the co-reactant by itself, from the clean face, goes on depositing its own metal"}, "°C": [100, 150, 200, 250, 300, 350, 400], "Cu in a cycle": [0, 0, 0, 0.054, 0.42, 0.72, 0.66], "Al in a cycle": [-0.0094, -0.038, 0, 0.024, 0.19, 0.74, 3.4], "Cu from the precursor alone, with no sink for its carbon": [0, 0, 0, 0, 0, 0, 0], "Cu from the precursor alone, if its residues can form solids, and its carbon graphite, with no barrier": [0, 0, 0, 0, 0.013, 0.007, 0], "atoms a nm² in a cycle with longer doses of Al(CH3)3": {"325 °C": {"times as long": [1, 10, 100], "Cu": [0.74, 1.1, 0.82], "Al": [0.34, 1.5, 9.5]}, "350 °C": {"times as long": [1, 10, 100, 1000], "Cu": [0.72, 0.94, 0.87, 1.9], "Al": [0.74, 3.6, 35, 360]}, "375 °C, where a longer dose's amounts are still changing": {"times as long": [1, 10, 100], "Cu": [0.72, 0.91, 1.2], "Al": [1.5, 12, 120]}, "400 °C": {"times as long": [1, 10, 100], "Cu": [0.66, 0.72, 1.4], "Al": [3.4, 36, 360]}}, "still_changing_in_the_last_cycle": "225, 325 to 350 and 400 to 425 °C", "where_the_film_loses_almost_only_Al,_which_can't_last": "100 to 175 °C", "earlier_cycles_that_did_grow_where_the_last_doesn't,_if_ten_or_more": {"250 °C": 11}, "C left in broken ligands by its first dose": [11, 11, 11, 11, 11, 11, 11], "at_250_°C_where_the_cycles_give_no_growth": {"left_on_each_nm2": {"Cu*": 6.4, "O*": 5.0, "CH3CCHCCH2*": 2.2}, "most_limiting_step": "CH3* → CH3(g), in the dose and purge of Al(CH3)3. Its barrier on the bare face is 2.19 eV. Made ten times faster both ways, it raises the growth a few cycles later from 0.054 to 0.29, the most of 11 tried that pile up no residue. Over the last 20 of 200 more cycles the mean growth is 0.29 with that haste, and 0.054 without."}}, "r²SCAN+rVV10": {"outcomes": {"50 to 125 °C": "no growth of CuAl2, with solid Al2O3 favoured", "150 °C": "no growth of CuAl2, with solid Al2O3 favoured; the co-reactant by itself, from the clean face, goes on depositing its own metal", "175 to 200 °C": "no growth of CuAl2, with solid C favoured; a dose converts or removes nearly all of the main solid within reach, so the amounts may depend on that assumed depth; the co-reactant by itself, from the clean face, goes on depositing its own metal", "225 to 275 °C": "growth, off the film's composition, with solid C favoured; the co-reactant by itself, from the clean face, goes on depositing its own metal", "300 to 375 °C": "growth, off the film's composition, with solid Al2O3 favoured; the co-reactant by itself, from the clean face, goes on depositing its own metal", "400 to 650 °C": "the cycles deposit an excess of the co-reactant's metal, off the film's composition, with solid Al2O3 favoured; the co-reactant by itself, from the clean face, goes on depositing its own metal"}, "°C": [100, 150, 200, 250, 300, 350, 400], "Cu in a cycle": [0, 0, 0, 0.55, 2.4, 1.9, 1.4], "Al in a cycle": [0, -0.0096, 0, 0.18, 2.3, 8.3, 69], "Cu from the precursor alone, with no sink for its carbon": [0, 0, 0, 0, 0, 0, 0], "Cu from the precursor alone, if its residues can form solids, and its carbon graphite, with no barrier": [0, 0, 0, 0, 0.0055, 0.015, 0], "atoms from Al(CH3)3 alone, in one dose after a long exposure of the clean face": [0, 0.35, 7.8, 95, 680, 3700, 15000], "still_changing_in_the_last_cycle": "50 to 75 and 450 °C", "where_the_film_loses_almost_only_Al,_which_can't_last": "125 and 175 °C", "earlier_cycles_that_did_grow_where_the_last_doesn't,_if_ten_or_more": {"50 °C": 15}, "where_the_layer_swings_from_cycle_to_cycle_so_that_the_last_ones'_mean_is_given": "225 to 250 °C", "C left in broken ligands by its first dose": [11, 11, 11, 12, 12, 11, 11], "at_200_°C_where_the_cycles_give_no_growth": {"left_on_each_nm2": {"O*": 4.6, "Cu*": 2.4, "CH3CCHCCH2*": 2.3, "Al*": 2.1}, "Cu in a cycle, as the mean of the last 20 of 200 more": 0.26, "most_limiting_step": "CH3* → CH3(g), in the dose and purge of Al(CH3)3. Its barrier on the bare face is 2.18 eV. Made ten times faster both ways, it raises the growth a few cycles later from 0.00055 to 0.019, the most of 7 tried that pile up no residue. Over the last 20 of 200 more cycles the mean growth is 1.1 with that haste, and 0.26 without."}}, "optB88-vdW": {"outcomes": {"50 to 75 °C": "no growth of CuAl2, with solid Al2O3 favoured", "100 to 250 °C": "no growth of CuAl2, with solid C favoured", "275 to 300 °C": "self-limited growth, off the film's composition, with solid C favoured", "325 °C": "self-limited growth, off the film's composition, with solid Al2O3 favoured", "350 °C": "growth, off the film's composition, with solid Al2O3 favoured; the deposit rises steeply with a longer dose of Al(CH3)3, to several layers", "375 °C": "growth, with solid Al2O3 favoured; the deposit rises steeply with a longer dose of Al(CH3)3, to several layers", "400 to 450 °C": "growth, off the film's composition, with solid Al2O3 favoured; the deposit rises steeply with a longer dose of Al(CH3)3, to several layers", "475 to 575 °C": "the cycles deposit an excess of the co-reactant's metal, off the film's composition, with solid Al2O3 favoured", "600 °C": "the cycles deposit an excess of the co-reactant's metal, off the film's composition, with solid Al2O3 favoured; a dose converts or removes nearly all of the main solid within reach, so the amounts may depend on that assumed depth", "625 to 650 °C": "the cycles deposit an excess of the co-reactant's metal, off the film's composition; a dose converts or removes nearly all of the main solid within reach, so the amounts may depend on that assumed depth"}, "°C": [100, 150, 200, 250, 300, 350, 400], "Cu in a cycle": [0, 0, 0, 0.038, 0.38, 0.61, 0.53], "Al in a cycle": [0, -0.0062, -0.018, 0.017, 0.17, 0.62, 2.7], "Cu from the precursor alone, with no sink for its carbon": [0, 0, 0, 0, 0, 0, 0], "Cu from the precursor alone, if its residues can form solids, and its carbon graphite, with no barrier": [0, 0, 0, 0, 0.0096, 0, 0], "atoms a nm² in a cycle with longer doses of Al(CH3)3": {"325 °C": {"times as long": [1, 10, 100], "Cu": [0.59, 0.3, 0.36], "Al": [0.28, 0.88, 7.4]}, "350 °C, where a longer dose's amounts are still changing": {"times as long": [1, 10, 100, 1000], "Cu": [0.61, 0.5, 0.63, 0.51], "Al": [0.62, 2.6, 27, 270]}, "375 °C": {"times as long": [1, 10, 100], "Cu": [0.61, 0.68, 0.33], "Al": [1.1, 9.0, 92]}, "400 °C": {"times as long": [1, 10, 100], "Cu": [0.53, 0.56, 1.2], "Al": [2.7, 28, 280]}}, "still_changing_in_the_last_cycle": "225, 325 to 350 and 450 °C", "earlier_cycles_that_did_grow_where_the_last_doesn't,_if_ten_or_more": {"250 °C": 11}, "C left in broken ligands by its first dose": [11, 11, 11, 11, 11, 11, 8.9], "at_250_°C_where_the_cycles_give_no_growth": {"left_on_each_nm2": {"Cu*": 6.4, "O*": 5.0, "CH3CCHCCH2*": 2.1}, "most_limiting_step": "CH3* → CH3(g), in the dose and purge of Al(CH3)3. Its barrier on the bare face is 2.18 eV. Made ten times faster both ways, it raises the growth a few cycles later from 0.038 to 0.31, the most of 13 tried that pile up no residue. Over the last 20 of 200 more cycles the mean growth is 0.29 with that haste, and 0.038 without."}}, "RPBE": {"outcomes": {"50 to 275 °C": "no growth of CuAl2, with solid C favoured", "300 to 325 °C": "no growth of CuAl2, with solid C favoured; the co-reactant by itself, from the clean face, goes on depositing its own metal", "350 to 500 °C": "the cycles deposit an excess of the co-reactant's metal, with solid Al2O3 favoured; the co-reactant by itself, from the clean face, goes on depositing its own metal", "525 to 575 °C": "the cycles deposit an excess of the co-reactant's metal, off the film's composition, with solid Al2O3 favoured; the co-reactant by itself, from the clean face, goes on depositing its own metal", "600 to 650 °C": "unlimited growth, off the film's composition, with solid Al2O3 favoured; the co-reactant by itself, from the clean face, goes on depositing its own metal"}, "°C": [100, 150, 200, 250, 300, 350, 400], "Cu in a cycle": [0.0063, 0, 0, 0.0088, 0.013, 0.0063, 0], "Al in a cycle": [0, 0, 0, 0.01, 0.26, 3.4, 28], "Cu from the precursor alone, with no sink for its carbon": [0, 0, 0, 0, 0, 0.016, 0.011], "Cu from the precursor alone, if its residues can form solids, and its carbon graphite, with no barrier": [0, 0, 0, 0, 0, 0.019, 0.01], "atoms from Al(CH3)3 alone, in one dose after a long exposure of the clean face": [0, 0, 0, 0, 0.29, 3.4, 25], "still_changing_in_the_last_cycle": "75, 275 and 325 to 350 °C", "earlier_cycles_that_did_grow_where_the_last_doesn't,_if_ten_or_more": {"50 °C": 24, "75 °C": 19, "100 °C": 12}, "C left in broken ligands by its first dose": [1.5, 11, 11, 11, 11, 11, 8.9], "at_325_°C_where_the_cycles_give_no_growth": {"left_on_each_nm2": {"Al*": 13, "O*": 9.1, "CH3CCHCCH2*": 0.91}, "most_limiting_step": "The face is still slowly filling with O, of which the doses remove less than they bring."}}, "rev-vdW-DF2, if every adsorbate crowds every other": {"50 to 200 °C": "no growth of CuAl2, with solid Al2O3 favoured", "225 to 300 °C": "no growth of CuAl2, with solid C favoured", "325 to 350 °C": "no growth of CuAl2, with solid Al2O3 favoured", "375 to 425 °C": "no growth of CuAl2, with solid C favoured", "450 to 600 °C": "no growth of CuAl2, with solid Al2O3 favoured", "625 °C": "no growth of CuAl2, with solid Al2O3 favoured; the co-reactant by itself, from the clean face, goes on depositing its own metal", "650 °C": "unlimited growth, with solid Al2O3 favoured; the co-reactant by itself, from the clean face, goes on depositing its own metal"}}, "one_simulated_cycle": {"about": "Cycle 100 of rev-vdW-DF2's simulation at 350 °C, on each nm². Only the largest amounts are given.", "doses": [{"dose": "Cu(P(CH3)3)(acac)", "gases_given_off_less_taken_up": {"Cu(P(CH3)3)(acac)(g)": -0.72, "P(CH3)3(g)": 0.72}, "left_after_its_purge": {"O*": 14, "Al*": 3.6, "Cu*": 1.0, "Al(acac)*": 0.72}, "change_in_solids": {"CuAl(s)": -0.13, "CuAl2(s)": -0.065, "Cu9Al4(s)": 0.039}}, {"dose": "Al(CH3)3", "gases_given_off_less_taken_up": {"CH3(g)": 3.0, "Al(CH3)3(g)": -1.5, "Al(acac)(CH3)2(g)": 0.72, "AlH(CH3)2(g)": 0.049}, "left_after_its_purge": {"O*": 14, "Al*": 4.2, "Cu*": 0.43}, "change_in_solids": {"CuAl(s)": 0.8, "CuAl2(s)": 0.084, "Cu9Al4(s)": -0.037, "Cu2Al3(s)": 0.021}}, {"dose": "H2", "gases_given_off_less_taken_up": {"H2(g)": -0.011}, "left_after_its_purge": {"O*": 14, "Al*": 4.2, "Cu*": 0.43}, "change_in_solids": {}}], "atoms_still_piling_up_in_each_cycle": {"Al": 0.019}}, "simulated_window_up_to_400_°C": {"rev-vdW-DF2": "none", "r²SCAN+rVV10": "none", "optB88-vdW": "none", "RPBE": "none", "agreement": "No functional has one.", "rev-vdW-DF2, if every adsorbate crowds every other": "none", "self-limited growth, without the window's other conditions": {"rev-vdW-DF2": "275 to 325 °C", "r²SCAN+rVV10": "none", "optB88-vdW": "275 to 325 °C", "RPBE": "none"}}}